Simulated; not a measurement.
{"step": "SiN* → N* + Si*", "face": "CoSi₂(111)", "about": "Part of a survey of atoms and small clusters of C, B, Si and P, some with N or O, which a precursor or co-reactant might leave in the thermal atomic layer deposition of CoSi2 on itself. The slab was cut from the crystal at rev-vdW-DF2's lattice (a = 5.349 Å), and is 10.7 Å thick, with its lowest 50% of atoms held and Si outermost. In rev-vdW-DF2 it had the lowest surface energy of 18 endings of 9 low-index faces that aren't polar, each in its smallest cell, at chemical potentials midway between those of the film's equilibria with its two neighbouring solids. In rev-vdW-DF2's tests of this slab with Cl, CO and an adatom, a finer k-mesh than the energies' moved an energy of adsorption by up to 0.02 eV (1.6%), a wider cell (where the site was the same) by 0.01 eV (1.2%), and more held layers by 0.09 eV (7.5%), where the percentages are of those energies' mean size.", "method": "Plane-wave PAW DFT in our DFT code. rev-vdW-DF2 made the structures and vibrations, from starts that learned potentials proposed, and r²SCAN+rVV10, optB88-vdW and RPBE are single points on those structures. optB88-vdW is close kin to rev-vdW-DF2, so their agreement shows little, and RPBE has no dispersion, so it binds large fragments too weakly. A star marks what is adsorbed. Each fragment is alone in its cell on a clean face, where a film that grows is crowded and rough. Energies are electronic, with no zero-point energy unless they say so. The slab is Co36Si72, with its lowest 54 atoms held, in a cell of 1.12 nm² by 25 Å, with a dipole correction. Its k-mesh is 2×2 shifted for structures and 3×3 shifted for energies, which are extrapolated from a Gaussian smearing of 0.2 eV. Each energy had a search for lower electronic states. rev-vdW-DF2's also tested for a magnet, and the other methods have spin only where it found one. Wavenumbers are with the slab held still, so by the reduced mass the stretch of a bond to one of its atoms is too low, by up to about half where that atom is much the lighter. Reactants and products are each at their lowest found, and apart, from runs that aren't among those timed here. Atoms count as bonded within 1.22 times the sum of their covalent radii plus 0.1 Å, and hollows of different stacking aren't told apart.", "search": "The learned potential PET-MAD began 18 scans and 40 guesses with the bonds half made, and refined the lowest, which it also tried at 24 other places. Another learned potential climbed from 32 copies of the lowest tops. DFT tried 2 of the lowest paths, and a lower one may exist. Moves between sites and conformers are taken to be faster than the step. One calculator jumped between all these structures, which is the likely cause of any warning on its trajectory's energy.", "known_errors": ["Against 15 barriers of small molecules on Ru, Rh, Ir and NiAl, derived from measurements (three are those of functionals that match molecular beams, one of them RPBE), the mean absolute error was 0.41 eV (46% of the mean size) in rev-vdW-DF2, 0.50 (55%) in r²SCAN+rVV10, 0.35 (39%) in optB88-vdW and 0.16 (18%) in RPBE. On average rev-vdW-DF2 put the 7 from the gas 0.56 eV (77%) too low, the 5 splittings on the surface 0.29 eV (31%) too low and the 3 recombinations 0.28 eV (22%) too high. In rev-vdW-DF2, 29 differences between them of over 0.2 eV (0.87 on average) were 58% off, and 86% had the right sign. So rev-vdW-DF2 missed our pass mark (0.2 eV and 25%, with differences under 50% off and 85% right in sign). RPBE met it. Trends between faces are barely tested. No measured case had a halogen, a precursor or a large ligand, or was on Mo or a silicide.", "No measured case had B, Si, P, a bare cluster or a C–C scission, and the error in an energy of formation grows with each atom.", "A random 162 steps were searched again on PET-MAD alone, about three times as hard and from another seed. In rev-vdW-DF2 its top was over 0.1 eV lower (about 14% of a typical barrier) in 24, and that much higher in 11. Only 10 of the lower ones were converged saddles that lead to the products, and those were at most 0.5 eV lower.", "As a test of the program alone, VASP made r²SCAN+rVV10 single points on the same structures for 1099 steps of smaller fragments without spin. Its barriers differed from our DFT code's by a mean 0.004 eV (0.6% of their mean size), and by at most 0.03."], "outcome": "The top is a saddle that was converged on DFT's forces, with a negative curvature along its mode. DFT relaxations from its two sides gave the structures before and after it. Those could stop at 0.05 eV/Å, so either may be a shelf and no true minimum.", "top_above_the_reactants_eV": {"rev-vdW-DF2": 1.26, "r²SCAN+rVV10": 1.51, "optB88-vdW": 1.28, "RPBE": 1.02, "range": "0.49 eV, 39% of their mean size (0.25 eV without RPBE)"}, "reaction_energy_eV": {"rev-vdW-DF2": 0.84, "r²SCAN+rVV10": 0.72, "optB88-vdW": 0.95, "RPBE": 0.87, "range": "0.23 eV, 27% of their mean size (0.23 eV without RPBE)", "signs": "agree"}, "rates": {"about": "By transition-state theory, at kT/h over the highest in free energy of the top and the two sides, with no tunnelling, diffusion or count of equivalent paths. Where two fragments meet, a constant is per site, and is to be multiplied by both coverages. The adsorbate's atoms vibrate harmonically on a rigid slab, with imaginary modes and those under 50 cm⁻¹ raised to that, which understates the entropy of what is loosely bound.", "°C": [200, 300, 400], "forward": {"rev-vdW-DF2_zero_point_change_to_the_top_eV": -0.03, "rev-vdW-DF2_prefactor_over_the_top_at_300_°C_per_s": "3.0e+12", "log10_rate_constant_per_s": {"rev-vdW-DF2": [-0.7, 1.6, 3.3], "r²SCAN+rVV10": [-3.4, -0.6, 1.4], "optB88-vdW": [-0.9, 1.4, 3.1], "RPBE": [1.9, 3.8, 5.1], "range": [5.3, 4.4, 3.7], "range_without_RPBE": [2.7, 2.2, 1.9]}}, "backward": {"rev-vdW-DF2_zero_point_change_to_the_top_eV": -0.01, "rev-vdW-DF2_prefactor_over_the_top_at_300_°C_per_s": "2.7e+12", "log10_rate_constant_per_s": {"rev-vdW-DF2": [8.1, 8.9, 9.4], "r²SCAN+rVV10": [4.2, 5.6, 6.6], "optB88-vdW": [9.0, 9.6, 10.1], "RPBE": [11.0, 11.2, 11.4], "range": [6.8, 5.6, 4.8], "range_without_RPBE": [4.8, 4.0, 3.5]}}}, "in_rev-vdW-DF2": {"apart": {"SiN*": "N to 1 Co and 1 Si; Si to 1 Co and 2 Si", "N*": "N to 2 Co and 2 Si", "Si*": "Si to 3 Co and 4 Si"}, "along_the_path": {"before": {"eV_against_the_top_on_the_structures_mesh": -1.29, "parting_N1–Si2_Å": 1.68, "bonded": "N to 1 Co and 1 Si; Si to 1 Co and 2 Si"}, "top": {"eV_against_the_top_on_the_structures_mesh": 0.0, "parting_N1–Si2_Å": 2.55, "bonded": "N to 1 Co and 2 Si; Si to 2 Co and 4 Si"}, "after": {"eV_against_the_top_on_the_structures_mesh": -0.17, "parting_N1–Si2_Å": 3.04, "bonded": "N to 1 Co and 2 Si; Si to 3 Co and 4 Si"}}, "at_the_top": {"bonds_to_the_slab_Å": {"N1–Si(s)": [1.76, 1.79], "N1–Co(s)": [2.04], "Si2–Si(s)": [2.43, 2.6, 2.69, 2.78], "Si2–Co(s)": [2.47, 2.54]}, "bader_charge_e": -1.57, "bader_charges_e": {"N1": -1.87, "Si2": 0.3}, "work_function_eV": {"clean": 5.15, "with_it": 5.05}, "d_band_centre_of_the_bonded_atoms_when_clean_eV": -1.26, "largest_move_of_a_slab_atom_Å": 0.95, "wavenumbers_cm-1": "46i 217 232 325 459 629", "structure_Å": "N1 0.00 0.00 1.12; Si2 -2.46 0.66 1.18; Co(s) -0.93 -0.12 -0.69; Si(s) 1.04 -1.16 0.24; Si(s) -0.13 1.70 0.66; Si(s) -2.77 0.76 -1.58; Co(s) -2.24 2.60 -0.34; Si(s) -2.78 -1.42 -0.04; Si(s) -4.53 1.91 0.01"}}, "notes_on_the_results": {"doubts": ["N* moves an atom of the slab by 0.81 Å, so it doesn't simply lie on the face as that was cut.", "The top moves an atom of the slab by 0.95 Å, so it doesn't simply lie on the face as that was cut."]}, "run_times": ["a search for a fragment's poses with the learned potential PET-MAD (110 atoms): 215 s on 16 vCPUs (AMD EPYC).", "a search for a step's saddles with the learned potential PET-MAD (110 atoms): 477 s on 16 vCPUs (AMD EPYC).", "rev-vdW-DF2 search for a saddle and its ends in our DFT code, with the learned potential PET-MAD choosing the steps, 2 runs (110 atoms): 427 to 648 s each on 16 vCPUs (AMD EPYC, Intel Xeon).", "rev-vdW-DF2 relaxation of a slab in our DFT code (108 atoms): 32 s on 16 vCPUs (AMD EPYC).", "rev-vdW-DF2 single point on a slab in our DFT code, with a search for lower electronic states, 3 runs (108 to 110 atoms): 21 to 821 s each on 16 vCPUs (AMD EPYC, Intel Xeon).", "r²SCAN+rVV10 single point on a slab in our DFT code, with a search for lower electronic states, 2 runs (108 to 110 atoms): 135 to 257 s each on 16 vCPUs (AMD EPYC, Intel Xeon).", "optB88-vdW single point on a slab in our DFT code, with a search for lower electronic states, 2 runs (108 to 110 atoms): 38 to 102 s each on 16 vCPUs (AMD EPYC, Intel Xeon).", "RPBE single point on a slab in our DFT code, with a search for lower electronic states, 2 runs (108 to 110 atoms): 31 to 43 s each on 16 vCPUs (AMD EPYC).", "searches for saddles and their ends with a learned potential, and not DFT (110 atoms): 16 s on one shared H100.", "rev-vdW-DF2 force constants of an adsorbate by finite differences in our DFT code (110 atoms): 163 s on 16 vCPUs (AMD EPYC)."]}